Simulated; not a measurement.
{"formula": "CdIn2O4", "space_group": "Fd-3m", "property": "band gap", "method": {"name": "HSE06, without phonons or spin–orbit coupling, but for the values that name the coupling", "program": "dft", "known_error": "In our tests on 31 oxides and halides of Zn, Cd, Ga, In, Ge, Sn or Sb, HSE06's gap was nearly always narrower than the measured one, by 0.55 eV on average."}, "structure": {"origin_choice": 2, "cell": {"a": 9.201}, "sites": [["Cd", "8a", 0.125, 0.125, 0.125], ["In", "16d", 0.5, 0.5, 0.5], ["O", "32e", 0.2631, 0.2631, 0.2631]], "relaxed_in": "r²SCAN", "starting_structure": "a measured one from the Crystallography Open Database"}, "values": {"band_gap_eV": 2.53, "gap_type": "indirect", "valence_top_at": "L", "conduction_bottom_at": "Γ", "least_direct_gap_eV": 2.61, "least_direct_gap_at": "Γ", "band_gap_with_spin_orbit_eV": 2.52}, "ground_state": {"method": "r²SCAN", "program": "dft", "energy_above_hull_meV_per_atom": 0, "band_gap_eV": 1.57, "magnetic_order": "none"}, "notes_on_the_results": {"notes": ["The gap with spin–orbit coupling is HSE06's, less the 0.01 eV that the coupling takes from the gap in r²SCAN on this structure."]}, "run_times": {"this_property": ["HSE06 single point (14 atoms, 4×4×4 k-mesh): 11 s on 16 vCPUs (AMD EPYC).", "r²SCAN+SOC single point with band energies (14 atoms, 4×4×4 k-mesh, with a search for the band edges over many further k-points): 7 s on 16 vCPUs (AMD EPYC).", "Together these used 4.8 vCPU-minutes.", "Of these, the runs added for a study of the band edges with spin–orbit coupling (methods run: r²SCAN+SOC) used 1.9 vCPU-minutes.", "A calculation may also rest on runs that weren't added for it."]}}